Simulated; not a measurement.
{"material": "amorphous Ti₀.₈Si₀.₂O₂ on monolayer MoS₂", "family": "amorphous insulators on monolayer channels", "design": {"channel": "MoS2", "host": "Ti", "guest": "Si", "share": 0.2, "nitrogen": 0}, "what": "one periodic stack of amorphous Ti₀.₈Si₀.₂O₂ and monolayer MoS₂, with two interfaces", "formula": "Mo12Ti32H8O84S24Si8", "method": "A stack is periodic, with one perfect trigonal prismatic sheet of 12 formula units between the two faces of a film of the insulator. The film was melted and quenched alone by the learned potential PET-MAD, with every mass set to 25 u, and four hydrogens on each face, which extra anions balance (two H₂O in an oxide). Restraints kept it within 21 Å, the anions apart, and each hydrogen on an anion near its face. That potential, with D3's dispersion, laid the sheet on the film and set the stack's height. Then r²SCAN+rVV10 relaxed its atoms for up to about eight steps at Γ, and r²SCAN at one other k-point lined up the sheet and the film's middle by the potentials at their atoms. The insulator's edges are medians over 6 cells of the glass alone, which PET-MAD quenched and r²SCAN relaxed. They are from PBE0 with 1/ε∞ of exact exchange, in one snapshot of PET-MAD's zero-point and 300 K vibrations. The sheet is cut from the 2H crystal, as r²SCAN+rVV10 relaxes that. Its edges are the free sheet's in HSE06, each moved as spin–orbit coupling moves r²SCAN's. The code is our DFT code, but for the crystal, the spin–orbit shifts and the glass's ε∞, which are VASP's.", "check_against_measurements": {"summary": "This method failed its check, against 20 barriers for holes by photoemission on MoS₂ and WS₂ of one or more layers. A change of insulator was 1.31 eV off (root mean square), where 0.5 was allowed and predicting no change gives 1.28. The values were 1.0 eV off, and the worst, one each of TiO₂ and ZnO, 2.5 eV. Three changes of channel on silica were 0.95 eV off, against 0.57. Six conduction edges by internal photoemission were from 0.4 eV too low to 1.4 eV too high. These figures are from before hydrogen was tethered to the anions in the melt. The channel's gap, which the barrier for electrons subtracts, is unchecked, as are the density, the permittivity and the bonds.", "properties": {}}, "caveats": ["The barriers rest on the dipoles of the film's faces, which the potential and the assumed amount of hydrogen set, and the standard errors leave that out. The potential feels no long-range field, and nothing keeps a film unpolarised. So a stack's barriers are for the film's middle, between faces whose own can differ by 2 eV. An insulator that is grown on a sheet may meet it quite differently, and its screening of the sheet's gap isn't included.", "A stack has a gap if r²SCAN gives it over 0.3 eV at its one k-point. The others are averaged in, and the mean is unsound if they are the majority.", "By our own rule, a cell is partly crystallised if its cations' strongest Bragg peak is over half a perfect crystal's. Glassy ones have 0.15 to 0.4 of it, and some lie between.", "The hybrid's gaps of these glasses can miss those of real films by about 2 eV either way. Silica's is 9.9 eV against a measured 8.9 (Afanas'ev and Stesmans, 2000).", "The quick quench leaves defects in some films, such as molecules of water, or silicon with under four anions."], "against_photoemission": "This very pair wasn't compared. In the check's TiO₂ on monolayer MoS₂, the barrier for holes is within 0.1 eV of one group's measured value. In the check's TiO₂ on multilayer MoS₂, the barrier for holes is 2.49 eV above one group's measured value. Those two groups' measurements conflict by about 2.5 eV, once the calculated change with thickness is allowed for. This design may miss by another amount.", "this_stack": {"electron_barrier_ev": 0.974, "hole_barrier_ev": 2.193, "r2scan_gap_at_one_k_point_ev": 1.859}, "mean_of_all_stacks": {"electron_barrier_ev": 0.691, "hole_barrier_ev": 2.478, "percent_with_a_gap": 100.0}, "partly_crystallised": false, "strongest_bragg_peak_of_the_cations": 0.236, "closest_pair_across_without_hydrogen": {"atoms": "S–Ti", "angstrom": 2.81}, "hydrogens_on_no_anion": 0, "oxygens_with_two_or_more_hydrogens": 1, "silicons_with_under_four_anions": 0, "quench_ps": 14.1, "structure_from_learned_potential": {"lattice_angstrom": [[11.0, 0.0, 0.0], [-5.5, 9.526, 0.0], [0.0, 0.0, 25.961]], "sites_fractional": [["Mo", 0.1892, 0.6873, 0.0584], ["S", 0.8569, 0.3555, 0.9988], ["S", 0.8549, 0.3537, 0.1179], ["Mo", 0.357, 0.0207, 0.0582], ["S", 0.0226, 0.6867, 0.9984], ["S", 0.0228, 0.6874, 0.1184], ["Mo", 0.1895, 0.187, 0.0587], ["S", 0.854, 0.8513, 0.9988], ["S", 0.8553, 0.8538, 0.1183], ["Mo", 0.3558, 0.52, 0.0587], ["S", 0.0225, 0.1877, 0.9992], ["S", 0.0216, 0.1867, 0.1183], ["Mo", 0.5215, 0.8533, 0.0578], ["S", 0.1898, 0.5207, 0.9989], ["S", 0.1893, 0.5214, 0.1186], ["Mo", 0.5232, 0.3526, 0.0588], ["S", 0.19, 0.021, 0.9988], ["S", 0.1896, 0.02, 0.1181], ["Mo", 0.6881, 0.6854, 0.0588], ["S", 0.3574, 0.3535, 0.9993], ["S", 0.3561, 0.3535, 0.1186], ["Mo", 0.8553, 0.0199, 0.0579], ["S", 0.522, 0.6856, 0.9984], ["S", 0.5218, 0.6876, 0.1183], ["Mo", 0.6882, 0.1879, 0.0574], ["S", 0.3549, 0.8535, 0.9981], ["S", 0.3562, 0.8543, 0.1181], ["Mo", 0.856, 0.5208, 0.0585], ["S", 0.5216, 0.1873, 0.998], ["S", 0.5228, 0.1862, 0.1182], ["Mo", 0.0221, 0.8528, 0.0583], ["S", 0.6887, 0.5193, 0.9988], ["S", 0.6894, 0.5199, 0.1187], ["Mo", 0.0228, 0.3545, 0.0587], ["S", 0.6891, 0.0204, 0.9977], ["S", 0.6892, 0.0226, 0.1162], ["O", 0.1233, 0.4463, 0.7377], ["O", 0.0748, 0.8695, 0.7237], ["O", 0.0779, 0.6732, 0.8005], ["O", 0.7965, 0.5187, 0.3072], ["O", 0.6318, 0.9, 0.2172], ["O", 0.1173, 0.6892, 0.5397], ["O", 0.7663, 0.8511, 0.4231], ["Si", 0.1991, 0.5876, 0.7017], ["Ti", 0.7197, 0.1805, 0.8254], ["O", 0.5729, 0.1528, 0.8662], ["O", 0.7463, 0.5911, 0.5612], ["O", 0.613, 0.739, 0.5394], ["O", 0.4397, 0.6934, 0.8198], ["O", 0.3351, 0.8125, 0.3556], ["Ti", 0.095, 0.4617, 0.3973], ["O", 0.8735, 0.2002, 0.5553], ["Ti", 0.969, 0.5077, 0.8392], ["Ti", 0.1723, 0.7849, 0.7489], ["O", 0.9708, 0.2434, 0.656], ["O", 0.8639, 0.1358, 0.7831], ["O", 0.8814, 0.5448, 0.4949], ["Ti", 0.2988, 0.7413, 0.5525], ["O", 0.3377, 0.7205, 0.2657], ["O", 0.1639, 0.5437, 0.336], ["Ti", 0.9386, 0.0204, 0.7744], ["O", 0.8593, 0.8012, 0.3214], ["O", 0.9669, 0.1457, 0.4684], ["O", 0.5983, 0.8025, 0.637], ["O", 0.6982, 0.9801, 0.4994], ["Ti", 0.9633, 0.8453, 0.6677], ["Ti", 0.3135, 0.4807, 0.5982], ["Ti", 0.7296, 0.3807, 0.7353], ["O", 0.7867, 0.5607, 0.7604], ["Ti", 0.5185, 0.9511, 0.6548], ["Si", 0.741, 0.3055, 0.4109], ["Ti", 0.6702, 0.4753, 0.4891], ["O", 0.6074, 0.5843, 0.8338], ["O", 0.5146, 0.3387, 0.521], ["O", 0.0007, 0.7831, 0.6053], ["Ti", 0.0583, 0.9424, 0.5552], ["O", 0.5869, 0.9129, 0.7207], ["Ti", 0.9231, 0.6003, 0.564], ["Ti", 0.5704, 0.0499, 0.4873], ["O", 0.0695, 0.1843, 0.7269], ["O", 0.4262, 0.0348, 0.6835], ["O", 0.3512, 0.9247, 0.7937], ["Ti", 0.4313, 0.2037, 0.6704], ["Ti", 0.6707, 0.7993, 0.6971], ["O", 0.9203, 0.9885, 0.5485], ["O", 0.6163, 0.2228, 0.7769], ["O", 0.5035, 0.004, 0.2859], ["O", 0.2016, 0.3183, 0.896], ["O", 0.0617, 0.0192, 0.6342], ["O", 0.164, 0.6216, 0.4393], ["O", 0.8807, 0.3729, 0.7864], ["O", 0.0004, 0.8239, 0.5009], ["Ti", 0.0426, 0.7113, 0.4608], ["Ti", 0.9555, 0.288, 0.731], ["O", 0.6704, 0.1032, 0.6305], ["O", 0.8707, 0.8533, 0.8116], ["O", 0.7144, 0.2115, 0.462], ["O", 0.2937, 0.2663, 0.6844], ["O", 0.359, 0.4314, 0.7866], ["O", 0.4077, 0.1191, 0.4716], ["O", 0.5509, 0.6613, 0.2748], ["Ti", 0.6487, 0.669, 0.5943], ["O", 0.3524, 0.0817, 0.3713], ["Si", 0.2299, 0.7016, 0.3113], ["O", 0.8816, 0.4416, 0.5974], ["Ti", 0.9311, 0.6848, 0.3308], ["O", 0.6215, 0.9825, 0.8203], ["Si", 0.4191, 0.1707, 0.5383], ["O", 0.3171, 0.7244, 0.7339], ["Ti", 0.3529, 0.7872, 0.4276], ["O", 0.9697, 0.0854, 0.3698], ["O", 0.4251, 0.2086, 0.6044], ["O", 0.4005, 0.8502, 0.4991], ["O", 0.8639, 0.932, 0.7119], ["Si", 0.4898, 0.588, 0.7967], ["O", 0.9554, 0.6826, 0.3996], ["O", 0.5097, 0.9765, 0.4177], ["Ti", 0.8125, 0.9141, 0.359], ["O", 0.1706, 0.1035, 0.4326], ["O", 0.5987, 0.3546, 0.6895], ["O", 0.8628, 0.5817, 0.8641], ["Ti", 0.4303, 0.1114, 0.8199], ["O", 0.66, 0.9067, 0.3294], ["Ti", 0.7915, 0.6552, 0.8173], ["O", 0.6555, 0.2138, 0.3606], ["Ti", 0.4916, 0.046, 0.3532], ["O", 0.5675, 0.6575, 0.7421], ["O", 0.1214, 0.5203, 0.8737], ["O", 0.5248, 0.104, 0.5463], ["O", 0.4877, 0.5144, 0.6106], ["Si", 0.2828, 0.0487, 0.429], ["Si", 0.0662, 0.1645, 0.4195], ["Ti", 0.1671, 0.1474, 0.8781], ["O", 0.1192, 0.1294, 0.8093], ["O", 0.8312, 0.3263, 0.6937], ["O", 0.6834, 0.4097, 0.4253], ["Ti", 0.8371, 0.2599, 0.6147], ["O", 0.15, 0.3331, 0.4084], ["O", 0.3655, 0.1816, 0.7643], ["O", 0.2404, 0.0666, 0.5434], ["O", 0.3754, 0.8354, 0.6111], ["Ti", 0.5293, 0.8546, 0.2758], ["O", 0.6238, 0.595, 0.4632], ["O", 0.8538, 0.3086, 0.8763], ["O", 0.318, 0.1228, 0.8684], ["O", 0.4584, 0.706, 0.4315], ["Ti", 0.62, 0.7556, 0.468], ["Ti", 0.4797, 0.8538, 0.7829], ["Si", 0.8632, 0.0777, 0.5169], ["O", 0.0051, 0.0042, 0.9028], ["O", 0.9082, 0.3829, 0.3969], ["O", 0.305, 0.5793, 0.5458], ["O", 0.101, 0.7296, 0.2998], ["Ti", 0.1153, 0.1975, 0.6505], ["O", 0.0939, 0.6501, 0.6948], ["O", 0.2126, 0.878, 0.4379], ["O", 0.255, 0.544, 0.6523], ["Ti", 0.2601, 0.2603, 0.7574], ["O", 0.1876, 0.2947, 0.5924], ["O", 0.7707, 0.7193, 0.6582], ["H", 0.7528, 0.421, 0.3166], ["H", 0.4795, 0.5794, 0.2923], ["H", 0.6408, 0.6745, 0.286], ["H", 0.6823, 0.9981, 0.2085], ["H", 0.164, 0.3817, 0.8911], ["H", 0.9435, 0.9276, 0.8801], ["H", 0.2138, 0.5967, 0.865], ["H", 0.8241, 0.3014, 0.9119]]}, "structure_after_r2scan": {"lattice_angstrom": [[11.0, 0.0, 0.0], [-5.5, 9.526, 0.0], [0.0, 0.0, 25.961]], "sites_fractional": [["Mo", 0.1783, 0.7611, 0.0513], ["S", 0.8451, 0.4281, 0.9916], ["S", 0.8451, 0.4275, 0.1113], ["Mo", 0.3465, 0.0944, 0.0506], ["S", 0.0112, 0.76, 0.9908], ["S", 0.0117, 0.7616, 0.1113], ["Mo", 0.1788, 0.2622, 0.051], ["S", 0.8408, 0.9248, 0.9921], ["S", 0.8458, 0.9272, 0.1119], ["Mo", 0.3449, 0.5941, 0.0516], ["S", 0.0116, 0.2605, 0.9908], ["S", 0.0126, 0.2612, 0.1115], ["Mo", 0.5115, 0.9266, 0.0514], ["S", 0.1788, 0.5946, 0.9913], ["S", 0.1777, 0.5942, 0.1117], ["Mo", 0.5121, 0.427, 0.0518], ["S", 0.1795, 0.0956, 0.9908], ["S", 0.1788, 0.0941, 0.1104], ["Mo", 0.6771, 0.7597, 0.0524], ["S", 0.3469, 0.4293, 0.9917], ["S", 0.3448, 0.427, 0.1118], ["Mo", 0.8454, 0.0939, 0.0516], ["S", 0.5116, 0.7598, 0.9915], ["S", 0.5098, 0.7596, 0.1118], ["Mo", 0.6781, 0.2607, 0.0512], ["S", 0.346, 0.9265, 0.9909], ["S", 0.3452, 0.9277, 0.1113], ["Mo", 0.845, 0.5947, 0.0514], ["S", 0.513, 0.262, 0.9907], ["S", 0.5114, 0.2593, 0.1115], ["Mo", 0.0106, 0.9268, 0.0507], ["S", 0.6777, 0.5943, 0.9915], ["S", 0.6786, 0.5932, 0.1122], ["Mo", 0.012, 0.4273, 0.0512], ["S", 0.6788, 0.0935, 0.9912], ["S", 0.6785, 0.0946, 0.1111], ["O", 0.1252, 0.4364, 0.7371], ["O", 0.0867, 0.8601, 0.7272], ["O", 0.0894, 0.6565, 0.7986], ["O", 0.7957, 0.4986, 0.3093], ["O", 0.63, 0.9121, 0.2131], ["O", 0.119, 0.6657, 0.5427], ["O", 0.7621, 0.8302, 0.4233], ["Si", 0.2078, 0.5772, 0.7015], ["Ti", 0.7302, 0.1628, 0.8291], ["O", 0.5858, 0.1448, 0.8711], ["O", 0.7486, 0.5705, 0.5647], ["O", 0.613, 0.7172, 0.5431], ["O", 0.4395, 0.6698, 0.8243], ["O", 0.3356, 0.7935, 0.3587], ["Ti", 0.0966, 0.4418, 0.3996], ["O", 0.8681, 0.1697, 0.5602], ["Ti", 0.9813, 0.493, 0.838], ["Ti", 0.1889, 0.7774, 0.7492], ["O", 0.9664, 0.211, 0.6603], ["O", 0.8729, 0.1169, 0.7878], ["O", 0.8821, 0.5211, 0.4978], ["Ti", 0.3009, 0.717, 0.5546], ["O", 0.343, 0.7062, 0.2681], ["O", 0.1694, 0.5246, 0.3386], ["Ti", 0.9477, 0.0009, 0.7792], ["O", 0.8667, 0.7856, 0.3232], ["O", 0.9665, 0.1233, 0.4725], ["O", 0.6066, 0.7897, 0.6416], ["O", 0.6979, 0.9545, 0.5013], ["Ti", 0.9706, 0.8244, 0.6709], ["Ti", 0.3196, 0.4615, 0.6], ["Ti", 0.7293, 0.3513, 0.738], ["O", 0.7861, 0.5327, 0.7622], ["Ti", 0.5191, 0.9241, 0.6592], ["Si", 0.7424, 0.2858, 0.4133], ["Ti", 0.6717, 0.4558, 0.4923], ["O", 0.6052, 0.5542, 0.837], ["O", 0.5137, 0.3186, 0.5234], ["O", 0.0037, 0.7609, 0.6078], ["Ti", 0.0587, 0.9178, 0.5578], ["O", 0.6015, 0.9032, 0.725], ["Ti", 0.9245, 0.5768, 0.5667], ["Ti", 0.5728, 0.0289, 0.4893], ["O", 0.0811, 0.1778, 0.7325], ["O", 0.4115, 0.9951, 0.6885], ["O", 0.3617, 0.9025, 0.7965], ["Ti", 0.4329, 0.1686, 0.671], ["Ti", 0.6843, 0.7905, 0.7016], ["O", 0.9172, 0.9598, 0.5512], ["O", 0.6266, 0.1887, 0.778], ["O", 0.5006, 0.9877, 0.2886], ["O", 0.2214, 0.2912, 0.8882], ["O", 0.0616, 0.9951, 0.6356], ["O", 0.1648, 0.6009, 0.4419], ["O", 0.8873, 0.3522, 0.7884], ["O", 0.9982, 0.7971, 0.5039], ["Ti", 0.0419, 0.6874, 0.4629], ["Ti", 0.9632, 0.2714, 0.7341], ["O", 0.6613, 0.0862, 0.6359], ["O", 0.8649, 0.8254, 0.8112], ["O", 0.7181, 0.1894, 0.4635], ["O", 0.2926, 0.2132, 0.6917], ["O", 0.3617, 0.417, 0.7842], ["O", 0.4091, 0.0983, 0.4734], ["O", 0.5642, 0.6607, 0.2634], ["Ti", 0.6541, 0.6528, 0.5979], ["O", 0.3503, 0.0609, 0.3741], ["Si", 0.2339, 0.6827, 0.3138], ["O", 0.883, 0.4167, 0.5998], ["Ti", 0.9319, 0.664, 0.3329], ["O", 0.6258, 0.9607, 0.8267], ["Si", 0.4201, 0.1489, 0.5393], ["O", 0.3308, 0.7101, 0.7335], ["Ti", 0.3535, 0.7662, 0.4301], ["O", 0.9697, 0.0667, 0.373], ["O", 0.4247, 0.1827, 0.6054], ["O", 0.4009, 0.8297, 0.5017], ["O", 0.8782, 0.9218, 0.714], ["Si", 0.4933, 0.5684, 0.8001], ["O", 0.9539, 0.6598, 0.4019], ["O", 0.5109, 0.9551, 0.4199], ["Ti", 0.8141, 0.8957, 0.3596], ["O", 0.1692, 0.0817, 0.4361], ["O", 0.5967, 0.3205, 0.6925], ["O", 0.8749, 0.5682, 0.864], ["Ti", 0.434, 0.0825, 0.8284], ["O", 0.6655, 0.8904, 0.3269], ["Ti", 0.7901, 0.6286, 0.8188], ["O", 0.6555, 0.1945, 0.3632], ["Ti", 0.4899, 0.0264, 0.356], ["O", 0.582, 0.6529, 0.7487], ["O", 0.1355, 0.4936, 0.8671], ["O", 0.5296, 0.0865, 0.5477], ["O", 0.4933, 0.499, 0.6163], ["Si", 0.2813, 0.0268, 0.4318], ["Si", 0.0653, 0.1437, 0.4233], ["Ti", 0.1649, 0.1091, 0.8832], ["O", 0.1288, 0.0921, 0.8102], ["O", 0.8383, 0.3093, 0.6956], ["O", 0.6844, 0.3891, 0.4288], ["Ti", 0.8352, 0.2353, 0.6194], ["O", 0.1498, 0.3131, 0.4131], ["O", 0.389, 0.1779, 0.7802], ["O", 0.2407, 0.0422, 0.5449], ["O", 0.3819, 0.813, 0.6124], ["Ti", 0.5361, 0.8476, 0.2733], ["O", 0.6283, 0.5779, 0.4668], ["O", 0.8607, 0.3002, 0.8794], ["O", 0.3026, 0.0624, 0.8754], ["O", 0.4577, 0.6831, 0.4348], ["Ti", 0.6211, 0.7371, 0.4705], ["Ti", 0.4912, 0.8341, 0.7869], ["Si", 0.8618, 0.0517, 0.5204], ["O", 0.9819, 0.9942, 0.896], ["O", 0.9098, 0.3656, 0.3987], ["O", 0.3087, 0.5553, 0.5461], ["O", 0.1027, 0.7083, 0.3032], ["Ti", 0.1164, 0.1708, 0.6568], ["O", 0.1104, 0.6484, 0.6932], ["O", 0.2122, 0.8563, 0.4409], ["O", 0.2586, 0.5288, 0.6519], ["Ti", 0.2696, 0.2357, 0.7638], ["O", 0.1965, 0.2736, 0.6007], ["O", 0.7778, 0.704, 0.6623], ["H", 0.7518, 0.4, 0.3177], ["H", 0.484, 0.5704, 0.271], ["H", 0.6469, 0.6636, 0.2777], ["H", 0.6596, 0.0066, 0.2019], ["H", 0.1818, 0.3532, 0.8834], ["H", 0.9094, 0.907, 0.8812], ["H", 0.2286, 0.5681, 0.8573], ["H", 0.8173, 0.3037, 0.9115]]}, "definitions": "The barrier for holes is the channel's valence edge less the insulator's, and that for electrons is the insulator's conduction edge less the channel's. By our own rule, the glass's valence edge passes over one filled level for every 20 anions, which in oxides usually puts it 0.2 to 0.7 eV under the highest, and with nitrogen can put it further. Its conduction edge passes over up to as many empty levels that are spread over fewer than ten atoms.", "run_times": ["r²SCAN and HSE06 on the channel in our DFT code, 2 runs (3 to 12 atoms): 8 to 30 s each on 16 vCPUs (AMD EPYC, Intel Xeon).", "melt, quench and vibrations of the glass with PET-MAD, 6 runs (105 atoms): 2,420 to 3,205 s each on 4 vCPUs (AMD EPYC).", "r²SCAN relaxation of the glass in our DFT code, 6 runs (105 atoms): 201 to 1,240 s each on 16 vCPUs (AMD EPYC, Intel Xeon).", "levels of the glass in our DFT code, once with HSE06 and twice with dielectric-dependent PBE0, 6 runs (105 atoms): 332 to 901 s each on 16 vCPUs (AMD EPYC, Intel Xeon).", "melt and quench of the film with PET-MAD, 16 runs (132 atoms): 990 to 1,675 s each on 4 vCPUs (AMD EPYC, Intel Xeon).", "relaxation of the sheet on the film with PET-MAD and D3, 16 runs (168 atoms): 290 to 605 s each on 4 vCPUs (AMD EPYC, Intel Xeon).", "r²SCAN+rVV10 relaxation of the stack in our DFT code, 16 runs (168 atoms): 79 to 251 s each on 16 vCPUs (AMD EPYC, Intel Xeon)."]}